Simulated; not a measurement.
{"title": "Infrared bands before and after a step. First ligand exchange, on AlN(10-10), with one OH on each top Al and one H on each top N: HfCl₄ binds at O–H and loses Cl as HCl", "sort": "first ligand exchange", "process": "Steps of this sort occur in a precursor's half-cycle of atomic layer deposition. These molecules and this surface are one of many combinations that were calculated for comparison, and need not be a working process.", "equation": "O–H* + HfCl₄ → O–HfCl₃* + HCl", "notation": "A star marks what is bound to the surface.", "surface": "AlN(10-10), with one OH on each top Al and one H on each top N", "molecules": ["HfCl₄, hafnium tetrachloride", "HCl, hydrogen chloride"], "series": [{"series": "on several surfaces: HfCl₄ binds at X–H and loses Cl as HCl", "what_changes": "the surface", "here": "AlN(10-10), with one OH on each top Al and one H on each top N"}, {"series": "on AlN(10-10), with one OH on each top Al and one H on each top N: MCl₄ binds at O–H and loses Cl as HCl", "what_changes": "the central atom M", "here": "Hf"}, {"series": "on AlN(10-10), with one OH on each top Al and one H on each top N: HfL₄ binds at O–H and loses L as HL", "what_changes": "the ligand L", "here": "Cl"}], "method": {"structures": "The slab was cut from the bulk crystal, with 4 bilayers and the same ending on its back. That and the lowest 2 bilayers are held. The best arrangements from annealing with the learned potential PET-MAD-S were at most 0.01 eV lower in DFT. The cell has r²SCAN+rVV10's own lattice constants. A learned potential (or in a few steps a rule) proposed the step's product, and r²SCAN+rVV10 in our DFT code relaxed it and the surface before the step. Lower forms may exist. The periodic cell is 10.56 by 9.95 Å at 118°, with about 10 Å of vacuum along z. For this record each method relaxed all but the 66 held atoms again, in that same cell, by our quasi-Newton optimiser on VASP's forces, to 0.015 eV/Å unless a doubt says otherwise.", "dft": "Plane-wave PAW DFT in VASP 6.6.1, with a cutoff of 520 eV, the Γ point alone, Gaussian smearing of 0.01 eV, a dipole correction, and no spin unless a note says so. A value is r²SCAN+rVV10's unless it names another method.", "vibrations": "Each method's force constants are from central differences of its forces, at ±0.03 Å, or ±0.015 Å for an H on C, N, O, F or another H. Only the atoms whose positions are listed move: the added and the reacting groups, some other groups whose bond to H the step stretches, shortens or turns, and some of the atoms that hold them. The others are held in place, and atoms that a translation of the slab relates share their constants.", "bands": "A band gathers nearby modes with one assignment, and gives their summed intensity and their mean wavenumber, weighted by the intensities of r²SCAN+rVV10's modes. Another method's modes, and those with every moving H replaced by D, are matched by overlap, and left out where that is poor. Modes under 300 cm⁻¹ aren't given, nor the slab's own, nor most that are dark because like groups move out of phase. A band's coupling is the kinetic energy that the held neighbours would have as free masses, as a share of its own. It's stated from 4%, where the band is less sure, and the band is left out from 8%, or from 30% for a ligand's own motion. Some that are given still lie among the slab's own phonons, and would mix with them.", "assignments": "Our code makes the assignments, by each bond's share of the potential energy and the bends' kinetic energies. Shares are rough for bends, and for bonds in a ring or a bridge, so a name with a share under half is unsure too. “On” lists a group's bonded neighbours, and a dash says nothing of a bond's order. Symmetric and antisymmetric compare a bridge's bonds to like atoms, and otherwise the like bonds of the atom that is named first. A skeletal bend changes the directions of the named atom's bonds to heavy atoms. Its share is scaled down above 1100 cm⁻¹, where such motion is mostly recoil. A group is called hydrogen-bonded if its H points towards a C, N, O or F within 2.2 Å, and weakly so within 2.6 Å. Those limits are 2.3 and 2.9 Å for a heavier chalcogen or halogen, and 1.8 and 2.05 Å for a hydride. A force constant is the Cartesian one between the bond's two atoms, along the bond, and not a valence one.", "intensities": "An intensity is the usual double-harmonic one, per mole of cells, for only the named directions of the field. The normal one is from the slope of the whole cell's dipole, so it includes the slab's screening, and is that for a field in the vacuum. That slope is found from the forces in fields of ±0.1 V/Å in r²SCAN+rVV10, rev-vdW-DF2 and PBEsol, and otherwise from the displacements. The in-plane one sums both directions, from PBEsol's Born charges by perturbation theory, with no dipole correction. These are rough on so few k-points, and what their sum misses zero by is taken off the slab's own heavy atoms. ", "anharmonicity": "“With anharmonicity” is an estimate for stretches of H, which takes each bond as a Morse oscillator whose exponent is from DFT's forces at ±0.06 Å, with one exponent for all of a carbon's H. It's rough for hydrogen-bonded groups."}, "known_errors": ["Against 31 measured bands of groups on semiconductors, r²SCAN+rVV10's wavenumbers (with anharmonicity for stretches of H, and otherwise harmonic) are a median 0.6% off, or 12 cm⁻¹, with 12 too high. 30 are within 6%, and the worst is 7% off. Of 23 differences of 20 cm⁻¹ or more between like bands, 23 have the right sign, and their median error is 30%. That passed our marks, which were a median of 2.5%, nine in ten within 6%, four signs in five, and differences to 50%.", "Intensities weren't checked on surfaces. In 21 measured bands of 8 small gases, r²SCAN+rVV10's are a median 18% off, and lie between 0.7 and 1.6 times the measured ones, which are themselves unsure by 10 to 20%.", "On 10 structures, letting one more shell of atoms move moved the bands above 1200 cm⁻¹ by a median of under 0.1% (at most 0.9%), and moved or split the lower ones by a median 0.7% (at most 7.4%). The former's intensities of over 10 km/mol changed by a median of under 1% (at most 87%).", "On 10 structures, a cutoff of 800 eV with finer grids (or on a metal a finer k-mesh and semicore shells) moved the bands above 1200 cm⁻¹ by a median 0.4% (at most 0.9%), and moved or split the lower ones by a median 0.2% (at most 2.1%). The former's intensities of over 10 km/mol changed by a median 3% (at most 25%).", "Wavenumbers are unscaled, and are for this one structure at rest, with its periodic images moving in phase. Overtones, Fermi resonances, line widths, temperature, other conformers and sites, and coupling to groups that are held are all left out."], "before_the_step": {"moving_atoms": "Al₄NH₅O₄", "modes_given": "16 of 42", "bands": [{"assignment": "O–H stretch of weakly hydrogen-bonded OH on Al", "at": "O97 O101 O103 O107", "modes": 4, "harmonic_per_cm": {"r²SCAN+rVV10": 3751, "rev-vdW-DF2": 3617, "PBEsol": 3615, "HSE06-D3(BJ)": 3813}, "range_per_cm": [3751, 3760], "with_anharmonicity_per_cm": 3559, "harmonic_with_D_per_cm": 2731, "bond_Å": {"r²SCAN+rVV10": 0.965, "rev-vdW-DF2": 0.976, "PBEsol": 0.977, "HSE06-D3(BJ)": 0.961}, "force_constant_eV_per_Å2": 48.5, "hydrogen_bond": "2.35 Å from H to O"}, {"assignment": "N–H stretch of weakly hydrogen-bonded NH on three Al", "at": "N93", "modes": 1, "harmonic_per_cm": {"r²SCAN+rVV10": 3338, "rev-vdW-DF2": 3218, "PBEsol": 3205, "HSE06-D3(BJ)": 3394}, "with_anharmonicity_per_cm": 3171, "harmonic_with_D_per_cm": 2437, "bond_Å": {"r²SCAN+rVV10": 1.028, "rev-vdW-DF2": 1.038, "PBEsol": 1.041, "HSE06-D3(BJ)": 1.025}, "force_constant_eV_per_Å2": 36.9, "hydrogen_bond": "2.23 Å from H to O"}, {"assignment": "bend of NH on three Al", "at": "N93", "modes": 1, "harmonic_per_cm": {"r²SCAN+rVV10": 986, "rev-vdW-DF2": 975, "PBEsol": 978, "HSE06-D3(BJ)": 1004}, "harmonic_with_D_per_cm": 762, "normal_intensity_km_per_mol": {"r²SCAN+rVV10": 0.1, "rev-vdW-DF2": 0.0, "PBEsol": 0.0, "HSE06-D3(BJ)": 0.1}}, {"assignment": "bend of NH on three Al", "at": "N93", "modes": 1, "harmonic_per_cm": {"r²SCAN+rVV10": 945, "rev-vdW-DF2": 931, "PBEsol": 914, "HSE06-D3(BJ)": 952}, "normal_intensity_km_per_mol": {"r²SCAN+rVV10": 0.8, "rev-vdW-DF2": 0.3, "PBEsol": 0.1, "HSE06-D3(BJ)": 1.1}}, {"assignment": "bend of OH on Al", "at": "O97 O101 O103 O107", "share_percent": 62, "mixed_with": "Al–O stretch of OH on Al (23%)", "modes": 4, "harmonic_per_cm": {"r²SCAN+rVV10": 834, "rev-vdW-DF2": 828, "PBEsol": 831, "HSE06-D3(BJ)": 848}, "range_per_cm": [796, 843], "by_field_per_cm": {"normal": 822, "in_plane": 835}, "harmonic_with_D_per_cm": 615}, {"assignment": "Al–O stretch of OH on Al", "at": "O97 O101 O103 O107", "share_percent": 70, "mixed_with": "bend of OH on Al (14%); motion of the slab's own bonds (13%)", "modes": 4, "harmonic_per_cm": {"r²SCAN+rVV10": 793, "rev-vdW-DF2": 763, "PBEsol": 765, "HSE06-D3(BJ)": 795}, "range_per_cm": [758, 793], "harmonic_with_D_per_cm": 800, "bond_Å": {"r²SCAN+rVV10": 1.735, "rev-vdW-DF2": 1.752, "PBEsol": 1.749, "HSE06-D3(BJ)": 1.734}, "force_constant_eV_per_Å2": 19.3}, {"assignment": "antisymmetric Al–N stretch of NH on three Al", "at": "N93", "coupling_percent": 5, "modes": 1, "harmonic_per_cm": {"r²SCAN+rVV10": 664, "rev-vdW-DF2": 651, "PBEsol": 645, "HSE06-D3(BJ)": 661}, "normal_intensity_km_per_mol": {"r²SCAN+rVV10": 0.6, "rev-vdW-DF2": 1.1, "PBEsol": 1.2, "HSE06-D3(BJ)": 0.6}, "bond_Å": {"r²SCAN+rVV10": 1.894, "rev-vdW-DF2": 1.898, "PBEsol": 1.897, "HSE06-D3(BJ)": 1.894}, "force_constant_eV_per_Å2": 9.1}], "strongest_left_out_for_their_coupling": ["torsion of OH on Al", "antisymmetric Al–N stretch of NH on three Al", "skeletal bend at NH on three Al", "symmetric Al–N stretch of NH on three Al"], "agreement": "rev-vdW-DF2's wavenumbers lie a mean 2.3% below r²SCAN+rVV10's, and it agrees on the order of 8 of 8 pairs of bands 20 to 200 cm⁻¹ apart. PBEsol's wavenumbers lie a mean 2.6% below r²SCAN+rVV10's, and it agrees on the order of 8 of 8 pairs of bands 20 to 200 cm⁻¹ apart. HSE06-D3(BJ)'s wavenumbers lie a mean 1.1% above r²SCAN+rVV10's, and it agrees on the order of 8 of 8 pairs of bands 20 to 200 cm⁻¹ apart.", "positions_Å": "Al85 -2.14 7.29 15.91; Al87 0.60 8.75 15.91; Al88 -7.61 4.37 15.91; Al90 -4.87 5.83 15.91; N93 -0.29 10.42 15.83; O97 -1.94 6.73 17.54; H98 -1.23 7.13 18.06; O101 0.79 8.19 17.54; H102 1.50 8.58 18.06; O103 -7.42 3.80 17.54; H104 -6.71 4.20 18.06; O107 -4.68 5.26 17.54; H108 -3.97 5.66 18.06; H111 -0.49 10.77 16.77"}, "after_the_step": {"moving_atoms": "Al₄HfNH₄O₄Cl₃", "modes_given": "17 of 51", "bands": [{"assignment": "O–H stretch of weakly hydrogen-bonded OH on Al", "at": "O103", "modes": 1, "harmonic_per_cm": {"r²SCAN+rVV10": 3827, "rev-vdW-DF2": 3689, "PBEsol": 3699, "HSE06-D3(BJ)": 3885}, "with_anharmonicity_per_cm": 3640, "harmonic_with_D_per_cm": 2787, "bond_Å": {"r²SCAN+rVV10": 0.961, "rev-vdW-DF2": 0.972, "PBEsol": 0.973, "HSE06-D3(BJ)": 0.957}, "force_constant_eV_per_Å2": 50.3, "hydrogen_bond": "2.59 Å from H to O"}, {"assignment": "O–H stretch of OH on Al", "at": "O107", "modes": 1, "harmonic_per_cm": {"r²SCAN+rVV10": 3820, "rev-vdW-DF2": 3687, "PBEsol": 3715, "HSE06-D3(BJ)": 3881}, "with_anharmonicity_per_cm": 3630, "harmonic_with_D_per_cm": 2783, "bond_Å": {"r²SCAN+rVV10": 0.961, "rev-vdW-DF2": 0.971, "PBEsol": 0.971, "HSE06-D3(BJ)": 0.957}, "force_constant_eV_per_Å2": 50.4}, {"assignment": "O–H stretch of hydrogen-bonded OH on Al and Hf", "at": "O101", "modes": 1, "harmonic_per_cm": {"r²SCAN+rVV10": 3468, "rev-vdW-DF2": 3308, "PBEsol": 3203, "HSE06-D3(BJ)": 3535}, "with_anharmonicity_per_cm": 3243, "harmonic_with_D_per_cm": 2526, "normal_intensity_km_per_mol": {"r²SCAN+rVV10": 0.1, "rev-vdW-DF2": 0.5, "PBEsol": 2.2, "HSE06-D3(BJ)": 0.0}, "bond_Å": {"r²SCAN+rVV10": 0.98, "rev-vdW-DF2": 0.993, "PBEsol": 1.0, "HSE06-D3(BJ)": 0.976}, "force_constant_eV_per_Å2": 41.4, "hydrogen_bond": "1.98 Å from H to O"}, {"assignment": "N–H stretch of hydrogen-bonded NH on three Al", "at": "N93", "modes": 1, "harmonic_per_cm": {"r²SCAN+rVV10": 3279, "rev-vdW-DF2": 3164, "PBEsol": 3138, "HSE06-D3(BJ)": 3343}, "with_anharmonicity_per_cm": 3107, "harmonic_with_D_per_cm": 2394, "bond_Å": {"r²SCAN+rVV10": 1.032, "rev-vdW-DF2": 1.042, "PBEsol": 1.046, "HSE06-D3(BJ)": 1.028}, "force_constant_eV_per_Å2": 35.6, "hydrogen_bond": "2.17 Å from H to O"}, {"assignment": "bend of OH on Al and Hf", "at": "O101", "modes": 1, "harmonic_per_cm": {"r²SCAN+rVV10": 1064, "rev-vdW-DF2": 1059, "PBEsol": 1082, "HSE06-D3(BJ)": 1087}, "harmonic_with_D_per_cm": 800}, {"assignment": "bend of NH on three Al", "at": "N93", "modes": 1, "harmonic_per_cm": {"r²SCAN+rVV10": 1010, "rev-vdW-DF2": 1000, "PBEsol": 1009, "HSE06-D3(BJ)": 1033}, "harmonic_with_D_per_cm": 770, "normal_intensity_km_per_mol": {"r²SCAN+rVV10": 0.0, "rev-vdW-DF2": 0.0, "PBEsol": 0.0, "HSE06-D3(BJ)": 0.0}}, {"assignment": "bend of NH on three Al", "at": "N93", "modes": 1, "harmonic_per_cm": {"r²SCAN+rVV10": 960, "rev-vdW-DF2": 942, "PBEsol": 926, "HSE06-D3(BJ)": 967}}, {"assignment": "Al–O stretch of O on Al and Hf", "at": "O97", "share_percent": 55, "mixed_with": "Hf–O stretch of O on Al and Hf (37%)", "modes": 1, "harmonic_per_cm": {"r²SCAN+rVV10": 931, "rev-vdW-DF2": 898, "PBEsol": 900, "HSE06-D3(BJ)": 938}, "harmonic_with_D_per_cm": 935, "bond_Å": {"r²SCAN+rVV10": 1.729, "rev-vdW-DF2": 1.743, "PBEsol": 1.741, "HSE06-D3(BJ)": 1.725}, "force_constant_eV_per_Å2": 17.7}, {"assignment": "Al–O stretch of OH on Al", "at": "O103 O107", "modes": 2, "harmonic_per_cm": {"r²SCAN+rVV10": 824, "rev-vdW-DF2": 794, "PBEsol": 791, "HSE06-D3(BJ)": 829}, "range_per_cm": [800, 825], "harmonic_with_D_per_cm": 807, "bond_Å": {"r²SCAN+rVV10": 1.722, "rev-vdW-DF2": 1.738, "PBEsol": 1.737, "HSE06-D3(BJ)": 1.719}, "force_constant_eV_per_Å2": 20.7}, {"assignment": "Al–O stretch of OH on Al and Hf", "at": "O101", "modes": 1, "harmonic_per_cm": {"r²SCAN+rVV10": 716, "rev-vdW-DF2": 691, "PBEsol": 698, "HSE06-D3(BJ)": 721}, "harmonic_with_D_per_cm": 691, "bond_Å": {"r²SCAN+rVV10": 1.774, "rev-vdW-DF2": 1.787, "PBEsol": 1.781, "HSE06-D3(BJ)": 1.771}, "force_constant_eV_per_Å2": 14.5}, {"assignment": "bend of OH on Al", "at": "O103 O107", "share_percent": 75, "modes": 2, "harmonic_per_cm": {"r²SCAN+rVV10": 691, "rev-vdW-DF2": 695, "PBEsol": 691, "HSE06-D3(BJ)": 705}, "range_per_cm": [678, 699]}, {"assignment": "antisymmetric Al–N stretch of NH on three Al", "at": "N93", "modes": 1, "harmonic_per_cm": {"r²SCAN+rVV10": 687, "rev-vdW-DF2": 675, "PBEsol": 665, "HSE06-D3(BJ)": 689}, "normal_intensity_km_per_mol": {"r²SCAN+rVV10": 1.4, "rev-vdW-DF2": 0.1, "PBEsol": 1.2, "HSE06-D3(BJ)": 0.1}, "bond_Å": {"r²SCAN+rVV10": 1.879, "rev-vdW-DF2": 1.884, "PBEsol": 1.882, "HSE06-D3(BJ)": 1.877}, "force_constant_eV_per_Å2": 10.0}, {"assignment": "bend of OH on Al and Hf", "at": "O101", "share_percent": 70, "coupling_percent": 5, "modes": 1, "harmonic_per_cm": {"r²SCAN+rVV10": 644, "rev-vdW-DF2": 655, "PBEsol": 720, "HSE06-D3(BJ)": 666}, "harmonic_with_D_per_cm": 469, "normal_intensity_km_per_mol": {"r²SCAN+rVV10": 0.0, "rev-vdW-DF2": 0.5, "PBEsol": 16, "HSE06-D3(BJ)": 0.0}}, {"assignment": "Hf–Cl stretch of Cl on Hf", "at": "Cl134 Cl136", "coupling_percent": 9, "modes": 2, "harmonic_per_cm": {"r²SCAN+rVV10": 335, "rev-vdW-DF2": 328, "PBEsol": 333, "HSE06-D3(BJ)": 336}, "range_per_cm": [321, 355], "by_field_per_cm": {"normal": 355, "in_plane": 331}, "harmonic_with_D_per_cm": 341, "bond_Å": {"r²SCAN+rVV10": 2.375, "rev-vdW-DF2": 2.381, "PBEsol": 2.368, "HSE06-D3(BJ)": 2.37}, "force_constant_eV_per_Å2": 11.1}], "strongest_left_out_for_their_coupling": ["torsion of OH on Al", "antisymmetric Hf–Cl stretch of Cl on Hf", "antisymmetric Al–N stretch of NH on three Al", "Hf–O stretch of O on Al and Hf", "skeletal bend at Hf on three Cl and two O", "symmetric Al–N stretch of NH on three Al"], "agreement": "rev-vdW-DF2's wavenumbers lie a mean 2.2% below r²SCAN+rVV10's, and it agrees on the order of 18 of 19 pairs of bands 20 to 200 cm⁻¹ apart. PBEsol's wavenumbers lie a mean 1.6% below r²SCAN+rVV10's, and it agrees on the order of 16 of 19 pairs of bands 20 to 200 cm⁻¹ apart. HSE06-D3(BJ)'s wavenumbers lie a mean 1.4% above r²SCAN+rVV10's, and it agrees on the order of 19 of 19 pairs of bands 20 to 200 cm⁻¹ apart.", "positions_Å": "Al85 -2.13 7.31 15.88; Al87 0.59 8.77 15.87; Al88 -7.61 4.36 15.91; Al90 -4.87 5.83 15.93; N93 -0.29 10.42 15.82; O97 -1.71 6.93 17.51; O101 0.83 8.29 17.56; H102 1.66 8.66 17.92; O103 -7.47 3.71 17.50; H104 -6.91 4.10 18.18; O107 -4.68 5.24 17.54; H108 -4.15 5.66 18.23; H111 -0.50 10.75 16.77; Hf133 -0.67 7.43 19.01; Cl134 1.12 5.86 19.31; Cl136 -2.06 6.51 20.67; Cl137 -1.05 9.71 19.53"}, "difference_spectrum": {"about": "r²SCAN+rVV10's harmonic spectrum of the moving groups alone, after the step less before, for a field along the normal, with Gaussian lines 20 cm⁻¹ wide at half height. These are its largest peaks above 1130 cm⁻¹ that come from the bands given, each as the km/mol of one line of the same height. A band that only shifts makes a loss beside a gain, though one of the two can be too low or too weak to be listed. Gases aren't included. Nor are any groups that were held, whose intensities can change by as much or more, as an adsorbate screens or turns them.", "peaks": [{"per_cm": 3821, "mostly": "O–H stretch of OH on Al"}, {"per_cm": 3751, "mostly": "O–H stretch of weakly hydrogen-bonded OH on Al"}, {"per_cm": 3338, "mostly": "N–H stretch of weakly hydrogen-bonded NH on three Al"}, {"per_cm": 3279, "mostly": "N–H stretch of hydrogen-bonded NH on three Al"}], "held_groups": "By PBEsol's forces in fields of ±0.1 V/Å, and with each bond as a local mode, the held bonds' stretches' summed normal intensity goes from 103 to 131 km/mol for 5 N–H and from 21 to 26 km/mol for 2 O–H."}, "run_times": ["r²SCAN+rVV10 relaxation in VASP, after a rough warm-up in PBEsol, 2 runs (132 to 135 atoms): 331 to 812 s each on 32 vCPUs (AMD EPYC).", "r²SCAN+rVV10 force constants and dipole derivatives by finite differences in VASP, after a rough warm-up in PBEsol, 6 runs (132 to 135 atoms): 880 to 9,527 s each on 32 vCPUs (AMD EPYC, Intel Xeon).", "r²SCAN+rVV10 forces in two fields along the normal in VASP, after a rough warm-up in PBEsol, 2 runs (132 to 135 atoms): 539 to 602 s each on 32 vCPUs (AMD EPYC).", "rev-vdW-DF2 relaxation in VASP, after a rough warm-up in PBEsol, 2 runs (132 to 135 atoms): 872 to 1,255 s each on 16 vCPUs (AMD EPYC).", "rev-vdW-DF2 force constants and dipole derivatives by finite differences in VASP, after a rough warm-up in PBEsol, 6 runs (132 to 135 atoms): 767 to 6,039 s each on 16 vCPUs (AMD EPYC, Intel Xeon).", "rev-vdW-DF2 forces in two fields along the normal in VASP, after a rough warm-up in PBEsol, 2 runs (132 to 135 atoms): 478 to 612 s each on 16 vCPUs (AMD EPYC).", "PBEsol relaxation in VASP, after a rough warm-up in PBEsol, 2 runs (132 to 135 atoms): 342 to 1,266 s each on 16 vCPUs (AMD EPYC).", "PBEsol force constants and dipole derivatives by finite differences in VASP, after a rough warm-up in PBEsol, 6 runs (132 to 135 atoms): 384 to 2,871 s each on 16 vCPUs (AMD EPYC, Intel Xeon).", "PBEsol Born charges by perturbation theory in VASP, after a rough warm-up in PBEsol, 2 runs (132 to 135 atoms): 2,191 to 7,406 s each on 16 vCPUs (AMD EPYC).", "PBEsol forces in two fields along the normal in VASP, after a rough warm-up in PBEsol, 2 runs (132 to 135 atoms): 362 to 408 s each on 16 vCPUs (AMD EPYC).", "HSE06-D3(BJ) relaxation in VASP, after a rough warm-up in PBEsol, 2 runs (132 to 135 atoms): 2,837 to 4,650 s each on 32 vCPUs (AMD EPYC).", "HSE06-D3(BJ) force constants and dipole derivatives by finite differences in VASP, after a rough warm-up in PBEsol, 8 runs (132 to 135 atoms): 3,077 to 23,938 s each on 32 vCPUs (AMD EPYC, Intel Xeon)."]}